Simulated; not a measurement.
{"formula": "Bi2MgZrO6", "space_group": "R3", "property": "relaxed structure and formation energy", "method": {"name": "r²SCAN", "program": "our DFT code", "known_error": "On oxides and halides in our tests, it missed measured formation enthalpies by 0.07 eV per atom and volumes by 1% on average. Its competing phases and elements may have used one too. Put on one zero, their energies agreed within 0.13 meV per atom in nine of ten, but about one magnetic run in fifty ended in another state."}, "notes": ["A learned potential took the relaxation's first steps, and DFT finished it. No distortion of lower symmetry was looked for, except any that an order of spins or orbitals brings, so the crystal may be unstable against one.", "The values with spin–orbit coupling rest on a further run, with no atom moved. All the others leave it out. In our tests on four compounds of Pb, formation energies lay 0.12 eV per atom below measured enthalpies on average without the coupling, and 0.03 below with it.", "The hull is built from a list of measured and predicted phases of these elements, in the same method. Most of those were relaxed by a learned potential and then loosely by DFT, which in a few left the potential's cell as it was.", "In our tests the cohesive energies of 22 transition metals missed by 0.4 eV per atom on average, and a compound carries its elements' errors in proportion.", "Without spin–orbit coupling, which lowers free atoms of Tl, Pb, Bi and Po, the cohesive energy is too high.", "A label such as Bi1 counts that element's sites, in the structure's order.", "Our list of phases has no other structure of this formula, so none was compared.", "With spin–orbit coupling a gap in r²SCAN is usually too narrow, so it needn't be nearer the real one than the gap without."], "structure": {"cell": {"a": 5.743, "c": 14.382}, "sites": [["Bi", "3a", 0, 0, 0], ["Bi", "3a", 0, 0, 0.4965], ["Mg", "3a", 0, 0, 0.7131], ["Zr", "3a", 0, 0, 0.2148], ["O", "9b", 0.097, 0.3609, 0.7764], ["O", "9b", 0.1042, 0.7475, 0.277]], "relaxed_in": "r²SCAN", "before_relaxation": {"source": "a calculated one from the Alexandria database", "space_group": "R3", "cell": {"a": 5.777, "c": 14.614}, "sites": [["Bi", "3a", 0, 0, 0], ["Bi", "3a", 0, 0, 0.4961], ["Mg", "3a", 0, 0, 0.7135], ["Zr", "3a", 0, 0, 0.2154], ["O", "9b", 0.0873, 0.3598, 0.778], ["O", "9b", 0.0932, 0.7384, 0.2787]]}}, "values": {"formation_energy_eV_per_atom": -2.311, "energy_above_hull_meV_per_atom": 48, "cohesive_energy_eV_per_atom": 5.21, "band_gap_eV": 3.55, "gap_is_direct": false, "least_direct_gap_eV": 3.67, "density_g_per_cm3": 7.63, "volume_Å3_per_atom": 13.69, "magnetic_order": "none", "formation_energy_with_spin_orbit_eV_per_atom": -2.219, "band_gap_with_spin_orbit_eV": 3.09, "least_direct_gap_with_spin_orbit_eV": 3.2, "dimensions_of_bonding": 3, "is_polar": true, "nearest_neighbours_Å": {"Zr–O": 2.03, "Mg–O": 2.07, "Bi–O": 2.24}, "neighbours": {"Bi1": "6 O (3 at 2.24 and 3 at 2.58 Å)", "Bi2": "6 O (3 at 2.29 and 3 at 2.52 Å)", "Mg": "6 O (3 at 2.07 and 3 at 2.18 Å) [MgO₆ octahedron, angles 79 to 102°]", "Zr": "6 O (3 at 2.03 and 3 at 2.20 Å) [ZrO₆ octahedron, angles 78 to 102°]", "O1": "1 Mg at 2.07 Å, 1 Zr at 2.20 Å and 2 Bi at 2.24 and 2.52 Å", "O2": "1 Zr at 2.03 Å, 1 Mg at 2.18 Å and 2 Bi at 2.29 and 2.58 Å"}, "shortest_distances_of_other_pairs_Å": {"Bi–Zr": 3.09, "Bi–Mg": 3.11}, "lowest_mixture_of_other_formulas": [{"formula": "Bi2O3", "space_group": "P2_1/c", "share_of_atoms": 0.5, "formation_energy_eV_per_atom": -1.284, "structure_is_from": "the Materials Project"}, {"formula": "ZrO2", "space_group": "P2_1/c", "share_of_atoms": 0.3, "formation_energy_eV_per_atom": -3.742, "structure_is_from": "the Materials Project"}, {"formula": "MgO", "space_group": "Fm-3m", "share_of_atoms": 0.2, "formation_energy_eV_per_atom": -2.973, "structure_is_from": "the Materials Project"}], "energy_above_that_mixture_meV_per_atom": 48}, "repeats": [{"of": "relaxation and ground state", "report": ["VASP relaxed Bi₂MgZrO₆ again in r²SCAN, from our DFT code's structure but with its own starting spins, with VASP's own PAW files and energies of the elements. Our DFT code's values are in brackets.", "It has space group R3, with a = 5.738 Å (5.743 Å), c = 14.372 Å (14.382 Å), and no atom shifted by more than 0.007 Å within the cell.", "Formation energy: −2.320 eV per atom (−2.311).", "Volume: 13.66 Å³ per atom (13.69).", "Gap: 3.53 eV (3.55)."], "run_times": {"this_calculation": ["The learned potential PET-OMat, finite-difference Hessian to precondition DFT's relaxation (10 atoms): 10 s on 4 vCPUs (Intel Xeon)."]}}], "notes_on_the_results": {"notes": ["The formation energy is relative to rhombohedral Bi, hcp Mg, ω-Zr (lower in r²SCAN than its usual form) and O₂ molecules.", "No moments survive from a start with parallel spins.", "The band gap is indirect, from a point near k = (0.33, −0.17, 0.58) to the zone-boundary point k = (0, 0.5, 1). The least direct gap lies at the zone-boundary point k = (0, 0.5, 1). Here k is in the reciprocal axes of the conventional cell.", "Without spin–orbit coupling, a wide gap in r²SCAN of an oxide of Bi is typically within about 10% of the measured edge of absorption."]}, "run_times": {"relaxation_and_ground_state": ["The learned potential PET-MAD, first guess at the structure, which DFT may not use (10 atoms): 15 s on 4 vCPUs (AMD EPYC).", "Our DFT code, r²SCAN single point, 3 runs (10 atoms): from 6 s (50 k-points) to 17 s (7×7×7 k-mesh) on 4 vCPUs (AMD EPYC), summing to 32 s.", "Our DFT code, r²SCAN relaxation (10 atoms, 4×4×4 k-mesh, 7 steps): 12 s on 4 vCPUs (AMD EPYC).", "Our DFT code, r²SCAN single point with band energies, 3 runs (10 atoms, 4×4×4 k-mesh): from 8 s (bands at 15 k-points) to 16 s (bands at 82 k-points) on 4 vCPUs (AMD EPYC), summing to 37 s.", "Our DFT code, r²SCAN+SOC single point with band energies (10 atoms, 50 k-points, bands at 9 k-points): 17 s on 4 vCPUs (AMD EPYC).", "Our DFT code, r²SCAN+SOC single point with band energies (10 atoms, 50 k-points, with a search for the band edges over many further k-points): 16 s on 16 vCPUs (AMD EPYC).", "Together these used 12 vCPU-minutes."]}}